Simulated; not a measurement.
{"formula": "Y3CuO", "space_group": "Cmcm", "property": "magnetic moments under pressure", "method": {"name": "r²SCAN, from cells of slightly less and more volume with the shape and atoms relaxed, at 0 K", "program": "dft", "known_error": "In our tests of r²SCAN on three strongly magnetic metals, the net moment's fall with pressure was within 12% of the measured one in two of them, but three times too small in YFe₂, and in 29 crystals whose d ln m/d ln V was 1 or more, another meta-GGA found no magnetic order in half, and typically differed by a factor of two in the rest."}, "caution": "Some of these results are doubtful; see the notes after them.", "structure": {"cell": {"a": 3.594, "b": 12.058, "c": 9.406}, "sites": [["Y", "4c", 0, 0.0663, 0.25], ["Y", "8f", 0, 0.3713, 0.0639], ["Cu", "4c", 0, 0.751, 0.25], ["O", "4a", 0, 0, 0]], "relaxed_in": "r²SCAN", "starting_structure": "a calculated one from the Alexandria database"}, "values": {"log_moment_slope_with_log_volume": null, "hydrostatic_bulk_modulus_GPa": 82.1}, "ground_state": {"method": "r²SCAN", "program": "dft", "energy_above_hull_meV_per_atom": 40, "magnetic_order": "ferromagnetic", "kind_of_order_is_decided_in_this_method": false}, "notes_on_the_results": {"notes": ["With 2% less and more volume (steps of 0.02 in ln V), and the shape and atoms relaxed, in the same magnetic order, the pressure changes by +1.71 and −1.57 GPa, which is a bulk modulus of 82.1 GPa. Each 1% of volume changes a by 0.28%, b by 0.34% and c by 0.38%.", "The integral of the spin density's size, which is 0.14 μB per atom, changes by −1.07% when squeezed and by +0.46% when stretched. Those make no single slope, as where the spin state changes. The squeezed side alone gives a d ln m/d ln V of 0.54 and the stretched side 0.23, and neither counts as a result.", "Its elastic constants didn't settle whether the structure is mechanically stable, and these results are for it with its symmetry kept.", "The remaining notes are on the crystal's structure and ground state.", "The magnetic order is undecided, since no order with opposed spins was tried. DFT often gives a metal weak moments that the real one lacks, so this one's may not be real."]}, "run_times": {"this_property": ["r²SCAN relaxation in a fixed cell, 6 runs (10 atoms, 432 k-points, spin-polarised): from 34 s (2 steps) to 60 s (4 steps) on 16 vCPUs (AMD EPYC), summing to 4.8 min."]}}